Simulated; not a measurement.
{"formula": "La2Pd6As", "space_group": "C2/m", "property": "Bader charges", "method": {"name": "r²SCAN, with Bader's analysis of the density", "program": "our DFT code", "known_error": "In our tests on over 100 crystals, our DFT code's and VASP's mean charges of an element differed by 0.01 e in the median, and by about 0.3 e at most, in perchlorates, where our DFT code's match a calculation with all the electrons."}, "notes": ["Sites are numbered by element in the order of the structure's list, and are given only where an element's atoms differ by 0.05 e or more.", "A Bader charge is not an oxidation state: in a salt it's usually smaller, and in an alloy it also counts how the atoms share the space.", "Our own script averages the atoms' charges, and gives any maximum of the density on a bond between two like atoms of a non-metal or metalloid to those atoms.", "Electrons between the atoms, as in an electride, count as an atom's unless the density has a maximum there."], "structure": {"cell": {"a": 9.937, "b": 5.708, "c": 6.223, "beta": 103.54}, "sites": [["La", "4i", 0.3648, 0, 0.1744], ["Pd", "4i", 0.1203, 0, 0.6889], ["Pd", "8j", 0.1395, 0.2551, 0.3148], ["As", "2a", 0, 0, 0]], "relaxed_in": "r²SCAN", "starting_structure": "a calculated one from the Alexandria database"}, "values": {"mean_charges_e": {"La": 1.58, "Pd": -0.47, "As": -0.3}, "charges_of_unlike_sites_e": {"Pd1": -0.42, "Pd2": -0.5}, "mean_basin_volumes_Å3": {"La": 20.5, "Pd": 18.8, "As": 17.8}}, "ground_state": {"method": "r²SCAN", "program": "our DFT code", "energy_above_hull_meV_per_atom": 55, "magnetic_order": "none"}, "notes_on_the_results": {"notes": ["The remaining notes are on the crystal's structure and ground state.", "Another structure of this formula, one built by analogy with a form of La₂Pd₆P, in space group R-3m, lies 28 meV per atom below the crystal."]}, "run_times": {"this_property": ["Our DFT code, r²SCAN single point with Bader charges (9 atoms, 540 k-points): 20 s on 16 vCPUs (AMD EPYC)."]}}